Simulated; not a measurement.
{"property": "migration barrier, by several methods", "host": "BN", "host_structure": "hexagonal", "defect": "interstitial S", "charge": 0, "unpaired_electrons": 0, "definition": "The highest point of the lowest path that was found on which the guest can travel without end in at least one direction, counted from the defect's lowest form (a form is a relaxed local minimum), at a fixed charge and spin. As for diffusion in equilibrium, the path needn't pass through that form, though a guest that starts there has to get out of it first. The guest may take a host atom's site while that atom stays beside it (within 3.3 Å for the lowest form, unless the path has a lower one, and about 4.7 Å on the way, or 0.3 Å more in the larger cell). It leaves out the energy to form the defect, and any trapping at others. That path is r²SCAN's, for travel within the (0 0 1) plane. A rough first look in r²SCAN tried the charges +2, 0 and −2, and set aside +2, for which it had no lowest form that held its carriers. This one was taken as the lowest of the rest over part of the gap. It needn't be the stable one at a given Fermi level.", "in_every_method": "The structures are r²SCAN's, in fixed supercells on the host's measured lattice (Wyckoff, Crystal Structures, volume 1, 1963), and the other methods' values are at those. A method shares the doubts of those that it builds on. There is no zero-point, thermal or spin–orbit term, and the two functionals have no added dispersion term. The values are for supercells with no spin polarisation, and a state with opposite moments on two parts of the defect can be lower.", "check_against_measurements": "Only the two functionals were set against measurements of anything like this defect. The search can miss a lower form or path, which no later method would mend, and a measured barrier can include trapping or be along a harder direction.", "methods": [{"method": "r²SCAN", "program": "dft", "how": "Plane-wave PAW DFT, on the host's measured lattice (Wyckoff, Crystal Structures, volume 1, 1963), with the supercell fixed and all atoms free, but for one far atom in each layer, whose two coordinates along the layer were fixed to keep the layers in register. Forms were relaxed from many starts and joined by climbing-image elastic bands, in r²SCAN at 420 eV, in 128 sites with one mean-value k-point. The search then went on from its low forms and hops in 432 sites with the Γ point. In all it took 57 relaxations and 48 bands in r²SCAN. r²SCAN's barrier is from single points on the deciding structures, at 520 eV with one mean-value k-point. Those runs were made earlier, and aren't among the times below.", "known_error": "It missed 10 loosely measured barriers of interstitials, most in nitrides, by 0.43 eV on average (at worst 1.15 too low).", "barrier_eV": 0.11}, {"method": "HSE06", "program": "dft", "how": "r²SCAN's value, plus the change from r²SCAN to HSE06 in self-consistent single points, in 128 sites at 520 eV with one mean-value k-point.", "known_error": "With its own structures it did about as well as r²SCAN on those.", "barrier_eV": 0.14}, {"method": "RPA+ on r²SCAN's orbitals", "program": "dft", "how": "r²SCAN's value, plus the change from r²SCAN to exact exchange with random-phase correlation and a local short-range correction, evaluated once on r²SCAN's orbitals. That is for the whole cell of 128 sites at 500 eV, without the cores' correlation, at the one k-point (½, ½, 0).", "known_error": "It wasn't checked on this sort of defect, and was no nearer than r²SCAN to other guests' measured barriers. Another k-point moved its change by up to 0.24 eV in a test with a small gap, and by 0.03 or less in four others.", "barrier_eV": 0.13, "each_run_with_its_scf": ["14.4 minutes on 32 vCPUs, with 20 GiB", "13.6 minutes on 32 vCPUs, with 20 GiB"]}, {"method": "RPA+ on HSE06's orbitals", "program": "dft", "how": "HSE06's value, plus the change from HSE06 to exact exchange with random-phase correlation and a local short-range correction, evaluated once on HSE06's orbitals. That is for the whole cell of 128 sites at 500 eV, without the cores' correlation, at the one k-point (½, ½, 0).", "known_error": "It wasn't checked on this sort of defect, and was no nearer than r²SCAN to other guests' measured barriers. Other k-points moved its change by up to 0.05 eV in five hops in Si and Ge.", "barrier_eV": 0.12, "each_run_with_its_scf": ["18.4 minutes on 32 vCPUs, with 24 GiB", "19.2 minutes on 32 vCPUs, with 24 GiB"]}, {"method": "CCSD(T) embedded in RPA+", "program": "dft", "how": "The value in RPA+ on HSE06's orbitals, plus the change when coupled cluster with singles, doubles and perturbative triples replaces it for 54 electrons on and around 1 S, 6 N and 6 B, in the same cell and at the same k-point. It keeps about 8 to 11 virtual natural orbitals for each occupied one, with an MP2 correction for more. The rest of the crystal stays in RPA+.", "known_error": "It wasn't checked on this sort of defect, and was no nearer than r²SCAN to other guests' measured barriers. A larger region or more virtual orbitals moved it by up to 0.03 eV in five simple closed-shell hops.", "barrier_eV": 0.14, "each_run_with_its_scf_and_rpa": ["40.0 minutes on 32 vCPUs, with 33 GiB", "45.2 minutes on 32 vCPUs, with 33 GiB"]}], "warnings_in_those_runs": {"correlation_precision": "With these settings, the correlated method runs partly below double precision."}, "structures": {"about": "r²SCAN's places in the smaller cell, in Å, of the atoms near the change, at the minimum and then at the saddle, where like atoms are paired by nearness. The saddle needn't lie beside the minimum, so the arrows needn't show a single hop, and an atom's periodic image may be nearer to the guest than the place that is shown. A star marks CCSD(T)'s region.", "unit_cell_ang": [[2.504, 0.0, 0.0], [-1.252, 2.169, 0.0], [0.0, 0.0, 6.661]], "supercell_ang": [[10.016, 0.0, 0.0], [-5.008, 8.674, 0.0], [0.0, 0.0, 13.322]], "atoms": ["S* 0.00 0.00 0.00 → 0.00 0.42 -0.28", "N* 0.00 -0.31 1.85 → 0.00 -0.28 1.73", "B* 0.00 1.20 1.62 → 0.00 1.22 1.75", "N* 0.00 1.12 -2.35 → 0.00 1.11 -2.30", "B* 0.00 -0.34 -2.44 → 0.00 -0.39 -2.32", "B* 1.30 -1.04 1.71 → 1.27 -1.01 1.63", "B* -1.30 -1.04 1.71 → -1.27 -1.01 1.63", "B* 1.25 1.84 -2.21 → 1.27 1.84 -2.20", "B* -1.26 1.84 -2.21 → -1.27 1.84 -2.20", "N* 1.27 1.90 1.74 → 1.27 1.91 1.84", "N* -1.27 1.90 1.74 → -1.28 1.91 1.84", "N* -1.26 -1.06 -2.42 → -1.27 -1.08 -2.41", "N* 1.26 -1.05 -2.42 → 1.27 -1.08 -2.41", "N 2.52 -0.29 1.71 → 2.51 -0.28 1.65", "N -2.52 -0.29 1.71 → -2.51 -0.28 1.64", "N 1.26 -2.47 1.63 → 1.25 -2.45 1.53", "N -1.26 -2.47 1.63 → -1.25 -2.45 1.53", "B 2.51 1.16 1.68 → 2.51 1.17 1.69", "B -2.51 1.17 1.69 → -2.51 1.17 1.69", "N 2.50 1.12 -2.17 → 2.51 1.11 -2.21", "N -2.50 1.12 -2.18 → -2.51 1.11 -2.21", "B 2.50 -0.33 -2.23 → 2.51 -0.34 -2.25", "B -2.51 -0.33 -2.24 → -2.51 -0.34 -2.25"]}, "run_times": ["r²SCAN single point, in the DFT code, 2 runs (129 atoms): 10 to 11 s each on 16 vCPUs (AMD EPYC).", "HSE06 single point, in the DFT code, 2 runs (129 atoms): 46 to 55 s each on 16 vCPUs (AMD EPYC).", "RPA+ single point on r²SCAN's orbitals, in the DFT code, 2 runs (129 atoms): 815 to 866 s each on 32 vCPUs (AMD EPYC).", "RPA+ single point on HSE06's orbitals, in the DFT code, 2 runs (129 atoms): 1,103 to 1,155 s each on 32 vCPUs (AMD EPYC).", "CCSD(T) within RPA+ single point on HSE06's orbitals, in the DFT code, 2 runs (129 atoms): 2,401 to 2,716 s each on 32 vCPUs (AMD EPYC)."]}